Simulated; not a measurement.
{"formula": "BaLaSe2", "space_group": "R-3m", "property": "orbital make-up of the electronic states", "method": {"name": "r²SCAN+rVV10, with Löwdin's projections of the states", "program": "our DFT code", "known_error": "In our tests on 61 crystals, our DFT code and VASP agreed within 0.05 eV on a centre and 1 point on a share nine times in ten, but another choice of orbitals often changes a share by 10 to 60% of itself, and typically moves a centre by 0.1 eV, or by 0.3 for an early metal's d and 0.7 for a metal's p."}, "notes": ["Our DFT code projects the states on free atoms' orbitals, made orthogonal by Löwdin's method, and our own script averages over energy, so counts and shares are approximate.", "A shell's centre is the mean energy of the middle 80% of its filled states, over all its element's atoms, and its marks are the means around their 10% and 90% points. Its count includes its share of the bonds, so a formally empty shell has one too.", "Energies are from the Fermi level, and states are counted down to −12 eV, or −17 for Ba 5p, La 5d and Se 4p. A shell may have gaps between its marks, so its centre is a mean and needn't be a level. Weight in a distant band can pull a mark far out, and the centre too.", "Densities of states are of both spins, and are converged to about 5%, except beside narrow peaks and in dips. Those at the Fermi level are averaged over about 0.1 eV, so beside a steep edge they take in its tail.", "The rest of the states lies in shells that aren't named, such as most elements' outer s, or in no orbital, as between the atoms. Most metals' empty p shells aren't projected on, so their neighbours' counts and shares take in part of that weight.", "The empty d shell of Ba is projected on for the shares, and not for the counts.", "The d shells of Ba and La are wide enough to take in part of the neighbours' states, so their weight in the filled states and at the Fermi level can be too high.", "The f shell of La is empty in the free atom, so its count is mixed in from other states, and its weight in the filled states and at the Fermi level depends much on the projection.", "These states are calculated without spin–orbit coupling, which would split Ba 5p and Se 4p."], "values": {"filled_shells": {"Ba 5p": {"electrons_per_atom": 6.0, "centre_eV": -14.36, "lower_mark_eV": -15.1, "upper_mark_eV": -13.3}, "La 5d": {"electrons_per_atom": 2.1, "centre_eV": null, "lower_mark_eV": null, "upper_mark_eV": -0.2}, "La 4f": {"electrons_per_atom": 0.2, "centre_eV": -2.81, "lower_mark_eV": -4.3, "upper_mark_eV": -0.1}, "Se 4p": {"electrons_per_atom": 4.9, "centre_eV": -4.06, "lower_mark_eV": -4.9, "upper_mark_eV": -3.4}}, "states_at_the_fermi_level_per_eV_per_atom": 0.44, "mean_states_per_eV_per_atom_in_ranges_from_the_fermi_level": {"−1.5 to 0 eV": 0.17, "−0.3 to 0 eV": 0.38, "0 to 0.3 eV": 0.48, "0 to 1.5 eV": 2.03}, "shares_at_the_fermi_level_percent": {"La 5d": 51, "Ba 5d": 29, "La 4f": 9, "Se 4p": 6, "the rest": 5}, "states_at_the_fermi_level_per_eV_per_atom_of_its_element": {"Ba 5d": 0.51, "La 5d": 0.89, "La 4f": 0.16, "Se 4p": 0.053}}, "structure": {"cell": {"a": 4.424, "c": 22.251}, "sites": [["Ba", "3a", 0, 0, 0], ["La", "3b", 0, 0, 0.5], ["Se", "6c", 0, 0, 0.2428]], "relaxed_in": "r²SCAN+rVV10", "starting_structure": "a calculated one from the Alexandria database"}, "ground_state": {"method": "r²SCAN+rVV10", "program": "our DFT code", "energy_above_hull_meV_per_atom": 28, "magnetic_order": "none"}, "notes_on_the_results": {"notes": ["Part of La 5d lies far down, among the s bands, which pull its lower mark down to −10.4 eV, and can pull its centre too, which comes out at −3.59 eV, so neither is given as a value.", "Within 1.5 eV of the Fermi level the density of states, per eV and atom and averaged over about 0.1 eV, is highest (6.99) at +1.40 eV. Unaveraged, it is under 0.002, as in a gap or a very light band, from about −3.07 to −1.12 eV."]}, "run_times": {"this_property": ["Our DFT code, r²SCAN+rVV10 single point with density of states, 2 runs (4 atoms, 10×10×10 k-mesh, 17×17×17 k-mesh for the density of states): 17 to 19 s each on 16 vCPUs (AMD EPYC).", "Of these, the runs added for the analysis of the shells (methods run: r²SCAN+rVV10) used 5.1 vCPU-minutes.", "Of these, the runs added for the analysis of the Fermi level (methods run: r²SCAN+rVV10) used 4.5 vCPU-minutes.", "A calculation may also rest on runs that weren't added for it."]}}